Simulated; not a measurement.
{"formula": "Pb2TiO4", "space_group": "Pnma", "property": "electric field gradients and quadrupole couplings", "method": {"name": "r²SCAN", "program": "dft", "known_error": "In our tests on 74 crystals, 83 quadrupole couplings of various elements lay typically 10% from the measured ones, and within 25% four times in five, though small ones can be far off."}, "notes": ["The gradients are for atoms at rest. Vzz is the tensor's principal value of largest size. A coupling is the size of eQVzz/h, for the isotope's tabulated quadrupole moment Q (Stone, IAEA, INDC(NDS)-0833, 2021). A site's number counts its element's sites in the structure's order.", "Spin–orbit coupling is left out, which can move the gradients at and beside Pb. In our tests it moved some heavy elements' by next to nothing, and Bi's in Bi₂Se₃ by over half.", "We haven't compared a gradient at Pb1 and Pb2 with measurement, so the known error doesn't cover it.", "The remaining notes are on the crystal's structure and ground state.", "The gap in r²SCAN is typically 20 to 30% too narrow, by our tests.", "With spin–orbit coupling a gap in r²SCAN is usually too narrow, so it needn't be nearer the real one than the gap without."], "caution": "Some of these results are doubtful; see the notes after them.", "values": {"sites": {"Pb1": {"Vzz_1e21_V_per_m2": -11.6, "asymmetry": 0.84}, "Pb2": {"Vzz_1e21_V_per_m2": -7.88, "asymmetry": 0.92}, "Ti": {"Vzz_1e21_V_per_m2": -5.16, "asymmetry": 0.29, "Vzz_axis": "towards a neighbouring O", "isotope": "49Ti", "quadrupole_coupling_size_MHz": 30.8, "highest_NQR_line_MHz": 6.54}, "O1": {"Vzz_1e21_V_per_m2": 0.69, "asymmetry": 0.65, "isotope": "17O", "quadrupole_coupling_size_MHz": 0.426, "highest_NQR_line_MHz": 0.12}, "O2": {"Vzz_1e21_V_per_m2": -1.02, "asymmetry": 0.47, "isotope": "17O", "quadrupole_coupling_size_MHz": 0.629, "highest_NQR_line_MHz": 0.182}, "O3": {"Vzz_1e21_V_per_m2": -1.91, "asymmetry": 0.09, "isotope": "17O", "quadrupole_coupling_size_MHz": 1.18, "highest_NQR_line_MHz": 0.354}}}, "structure": {"cell": {"a": 11.866, "b": 7.437, "c": 5.643}, "sites": [["Pb", "4a", 0, 0, 0], ["Pb", "4c", 0.2194, 0.25, 0.4924], ["Ti", "4c", 0.4015, 0.25, 0.9314], ["O", "4c", 0.0416, 0.25, 0.708], ["O", "4c", 0.4111, 0.25, 0.2548], ["O", "8d", 0.1672, 0.5589, 0.2909]], "relaxed_in": "r²SCAN", "starting_structure": "a calculated one from the Alexandria database"}, "ground_state": {"method": "r²SCAN", "program": "dft", "energy_above_hull_meV_per_atom": 104, "magnetic_order": "none"}, "notes_on_the_results": {"notes": ["Where the asymmetry is near 1, Vzz's sign and axis say little.", "The remaining notes are on the crystal's structure and ground state.", "Another structure of this formula, one built by analogy in space group P4_2/mbc, lies 84 meV per atom below the crystal."]}, "run_times": {"this_property": ["r²SCAN single point with electric field gradients (28 atoms, 80 k-points): 12 s on 16 vCPUs (AMD EPYC)."]}}